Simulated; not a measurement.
{"title": "Diffusion of In through orthorhombic MoN, by Mo vacancies", "series": ["Guests in orthorhombic MoN, on the Mo site", "In in conducting nitrides, on a metal's site"], "method": "Plane-wave PAW DFT in our DFT code, in a neutral periodic cell of the ideal crystal, of fixed size, at 0 K, with no zero-point energy or spin–orbit coupling. The learned potential PET-OMat-S 1.0 proposed starting structures, and gives none of the values. r²SCAN relaxed them with quicker settings: a 2×2×2 k-mesh, a smearing of 0.2 eV, coarser grids, larger cores for a host's late metals, and plane waves that fade out around 390 eV. r²SCAN's energies are single points at those structures, on a 7×7×6 mesh (interpolated from a coarser one) with that cutoff at 510 eV and a search for lower electronic and magnetic states, and are extrapolated from a smearing of 0.1 eV to none. PBEsol, RPBE and optB86b-vdW gave single points on the coarse mesh, with spin only where r²SCAN has moments and with those structures stretched to each one's own lattice, and take r²SCAN's correction for the mesh.", "search": "The potential found 19 forms and tried 93 paths between them. r²SCAN then made 16 relaxations, screened the saddles that could matter by single points, and made 11 climbing-image elastic bands, from bent starts. No saddle's vibrations were calculated. The search allows one vacancy, within 4.8 Å of the guest, and at most one host atom on a wrong site, so it leaves out clusters of vacancies. This is diffusion through the perfect lattice, while in a real film grain boundaries are often much faster.", "definitions": "The migration barrier is the highest saddle of the lowest path found on which the guest can travel without end, over the defect's lowest form. The pair has to travel as a whole, so the vacancy must also get round the guest, or leave it and come back. A binding energy is positive where the two attract. The activation energies are the highest saddle over the lone guest on its site, with and without the cost of making the vacancy, and hold at low temperature while few guests are paired. But where a vacancy costs less than the binding energy, most guests on these sites are paired in equilibrium, so the one with equilibrium vacancies counts from the pair, and equals the migration barrier. Clusters aren't allowed for. A guest that prefers another sort of site has to pay that difference too. A removed host atom goes to a reservoir at either of two limits. Each is where the host meets that pure element (body-centred cubic Mo; N₂ gas) or, if that comes first, where the other element's vacancies cost nothing. Each method has its own limits, which are named as in r²SCAN. These are outer bounds, which ignore antisites, the host's other compounds and any that the guest would form. A relaxation volume is by how much the defect would swell the crystal at a fixed shape (which the bulk modulus also assumes), and directions are on the conventional cell's three axes.", "known_errors": "Against measurements, the main method's activation energies with equilibrium vacancies, taken at a pure element's chemical potential or midway between the two and not at these records' narrower limits, were 51% off on average (2.25 eV, and at worst 101% too high, for Mo in MoSi₂) for 10 cases in TiC, ZrC, NbC, NiAl, MoSi₂, TiSi₂, CoSi₂ and TiN, and 9 were too high. That misses our mark for the values. The other functionals erred alike. The cell's size and the search's limits explain a part. The rest, which wasn't tested, is probably that real samples are off stoichiometry, and diffuse by clusters of defects or along boundaries. So diffusion in a real film may be many decades faster. The barrier wasn't checked apart from the other terms. In tests, a final mesh 1.6 times as dense moved 9 barriers by 0.01 eV on average (0.4% of their size, and 0.03 eV at most), and 21 vacancies' formation energies by 0.03 eV on average (1.4% of their size, and 0.13 eV at most). Cells of twice the size moved 14 barriers by 0.09 eV on average (3.0% of their size, and 0.39 eV at most), and 12 vacancies' formation energies by 0.07 eV on average (2.3% of their size, and 0.29 eV at most). VASP in our DFT code's place moved 7 barriers by 0.01 eV on average (0.3% of their size, and 0.02 eV at most), and 4 vacancies' formation energies by 0.01 eV on average (0.3% of their size, and 0.02 eV at most). The search can miss a lower path or form. Of 53 routes that a test searched again, twice as hard and with other potentials, 4 ended with a saddle or a resting form over 0.1 eV lower, and 2 with one that much higher, by up to 23% of the barrier. Binding energies are less sure in proportion. The denser mesh moved 7 of them by 0.03 eV on average (9% of their size, and 0.06 eV at most), and the larger cells moved 10 by 0.04 eV (10%, and 0.14 eV at most).", "doubts": ["Some of these results are doubtful; see the notes after them."], "host": {"name": "orthorhombic MoN", "structure": "MnP type, a distortion of the NiAs stacking, as a model of the hexagonal δ phase, which is unstable at 0 K in r²SCAN", "space_group": "Pnma (62)", "r²SCAN lattice constants, Å": [5.619, 2.854, 5.016], "r²SCAN bulk modulus, GPa": 355, "supercell": "96 sites, at least 10.24 Å from their images", "formation energy, eV per atom": {"r²SCAN": -0.51, "PBEsol": -0.61, "RPBE": -0.22, "optB86b-vdW": -0.59}, "r²SCAN mean Bader charges, e": {"Mo": 1.48, "N": -1.48}, "r²SCAN chemical potentials, in eV from the pure elements'": {"Mo-rich": {"Mo": 0.0, "N": -1.03}, "N-rich": {"Mo": -1.03, "N": 0.0}}}, "values": {"migration barrier, eV": {"r²SCAN": 3.25, "PBEsol": 3.53, "RPBE": 3.15, "optB86b-vdW": 3.36}, "vacancy's formation energy, eV": {"against pure Mo": {"r²SCAN": 1.04, "PBEsol": 1.07, "RPBE": 0.53, "optB86b-vdW": 1.07}, "Mo-rich": {"r²SCAN": 1.04, "PBEsol": 1.07, "RPBE": 0.53, "optB86b-vdW": 1.07}, "N-rich": {"r²SCAN": 0.01, "PBEsol": 0.0, "RPBE": 0.09, "optB86b-vdW": 0.0}}, "activation energy with equilibrium vacancies, eV": {"Mo-rich": {"r²SCAN": 3.29, "PBEsol": 3.75, "RPBE": 3.15, "optB86b-vdW": 3.57}, "N-rich": {"r²SCAN": 3.25, "PBEsol": 3.53, "RPBE": 3.15, "optB86b-vdW": 3.36}}, "binding energy of the lowest pair, eV": {"r²SCAN": 1.0, "PBEsol": 0.85, "RPBE": 0.91, "optB86b-vdW": 0.86}, "activation energy at a fixed concentration of vacancies, eV": {"r²SCAN": 2.25, "PBEsol": 2.68, "RPBE": 2.24, "optB86b-vdW": 2.5}, "r²SCAN binding energy of a pair 4.04 Å apart, partly with the quicker settings, eV": -0.05, "the path's highest hop that moves the guest": {"in which": "the guest moves 2.13 Å", "its top over the lowest pair, eV": {"r²SCAN": 0.56, "PBEsol": 0.62, "RPBE": 0.5, "optB86b-vdW": 0.57}}, "directions": "That barrier is for travel along [0 1 0] or any equivalent. A vacancy that goes further than 4.8 Å from the guest wasn't tried, and might open more directions at that barrier.", "migration barrier within the (1 0 0) plane or any equivalent (an upper bound), eV": {"r²SCAN": 3.59, "PBEsol": 3.7, "RPBE": 3.33, "optB86b-vdW": 3.53}, "migration barrier in all three dimensions (an upper bound), eV": {"r²SCAN": 3.73, "PBEsol": 3.84, "RPBE": 3.52, "optB86b-vdW": 3.73}, "agreement": "r²SCAN, PBEsol, RPBE and optB86b-vdW put the migration barrier from 3.15 to 3.53 eV, a spread of 12% of r²SCAN's value."}, "rates": {"about": "Each is log₁₀ of a rate in s⁻¹, as ν exp(−E/kT) with that functional's energy. ν is 7.2 THz, the frequency in a sine-shaped well of the limiting hop's r²SCAN height, length and mass. That leaves out the entropy and the number of equivalent hops, which can add two or more decades, and an error of 0.1 eV is 0.75 decades at 400 °C.", "one pair's passages over the highest saddle": {"100 °C": {"r²SCAN": -31.1, "PBEsol": -34.8, "RPBE": -29.7, "optB86b-vdW": -32.5}, "400 °C": {"r²SCAN": -11.5, "PBEsol": -13.5, "RPBE": -10.7, "optB86b-vdW": -12.3}, "800 °C": {"r²SCAN": -2.4, "PBEsol": -3.7, "RPBE": -1.9, "optB86b-vdW": -2.9}}}, "the lowest form, in r²SCAN": {"form": "The guest is on a site of Mo, 0.26 Å from its centre. Empty site: Mo (2.4 Å from the guest).", "guest's nearest atoms' distances, Å": {"N": [2.15, 2.17, 2.23, 2.26, 2.4, 2.47]}, "guest's Bader charge, e": 1.64, "guest's Bader volume, Å³": 11.5, "guest's moment, μB": 0.0, "relaxation volume, Å³": 0.3, "atoms around the guest (x y z from it, Å)": "N -1.60 -1.35 0.49; N 1.65 0.24 1.39; N 1.34 -1.31 -1.21; N -1.48 1.62 0.57; N 1.35 1.61 -1.17; N -1.34 0.18 -2.06; Mo 0.03 1.75 2.20; Mo 2.80 0.15 -0.48; Mo -2.81 0.22 -0.49; Mo 0.02 -2.87 -0.26; Mo 0.01 3.10 -0.19; Mo 0.03 -1.31 -2.99; N -1.30 0.21 3.02; N 1.47 -2.66 1.29; Mo 0.04 1.65 -3.00"}, "the highest saddle, in r²SCAN": {"on a hop in which": "an atom of Mo moves 1.78 Å", "that atom's nearest atoms' distances, Å": {"N": [1.94, 1.96, 1.98, 2.43], "Mo": [2.51]}, "guest's nearest atoms' distances, Å": {"N": [2.2, 2.25, 2.26, 2.27, 2.33, 2.36], "Mo": [2.78, 2.81]}, "guest's Bader charge, e": 1.55, "guest's Bader volume, Å³": 11.7, "guest's moment, μB": 0.03, "relaxation volume, Å³": 4.4, "atoms around the guest (x y z from it, Å)": "N -1.49 -1.48 0.64; N -1.57 1.50 0.59; N 1.40 -1.42 -1.05; N 1.37 1.45 -1.09; N 1.85 0.01 1.41; N -1.35 0.01 -1.93; Mo 0.49 0.58 2.68; Mo -2.79 -0.03 -0.36; Mo 2.88 0.07 -0.39; Mo 0.05 -2.97 -0.06; Mo 0.05 3.01 -0.09; Mo 0.05 1.40 -2.87; Mo 0.06 -1.37 -2.89; N -1.32 -0.02 3.13; N 1.44 2.78 1.47"}, "path": {"about": "Energies here are r²SCAN's with the quicker settings, over form A, which is the lowest with the final ones. These hops can be repeated without end, and each round advances the guest by 1.43 Å along [0 1 0] on average.", "forms": {"A": {"energy, eV": 0.0, "form": "The guest is on a site of Mo, 0.26 Å from its centre. Empty site: Mo (2.4 Å from the guest)."}, "B": {"energy, eV": 2.67, "form": "The guest is on a site of Mo, 0.19 Å from its centre. Empty or shared sites: Mo (2.5 Å from the guest), Mo (2.5 Å from the guest). An atom of Mo (2.8 Å from the guest) lies off the sites, 1.95 Å from an atom of N."}}, "hops": [{"from": "A", "to": "B", "in which": "an atom of Mo moves 1.78 Å", "top, eV": 3.25}, {"from": "B", "to": "A", "in which": "an atom of Mo moves 1.78 Å", "top, eV": 3.25}, {"from": "A", "to": "A", "in which": "the guest moves 2.13 Å", "top, eV": 0.59}]}, "notes_on_the_results": {"doubts": ["With the quicker settings the perfect supercell distorts by itself, and gains 0.07 eV. Its defects may distort it differently, so their energies are uncertain by about that much.", "The final run for another saddle fell 0.17 eV into another electronic or magnetic state, and the atoms weren't relaxed again."]}, "run_times": ["r²SCAN relaxation of the perfect supercell, in our DFT code (96 atoms): 48 s on 16 vCPUs (AMD EPYC).", "r²SCAN single points at the full cutoff, on the fine mesh with a search for lower electronic states, and on the coarse mesh, in our DFT code, 2 runs (95 to 96 atoms): 509 to 607 s each on 16 vCPUs (AMD EPYC).", "single points in PBEsol, RPBE, optB86b-vdW, in our DFT code, 2 runs (95 to 96 atoms): 63 to 98 s each on 8 vCPUs (AMD EPYC).", "relaxations of a reference crystal or molecule in each functional, in our DFT code, 8 runs (1 to 8 atoms): 6 to 66 s each on 8 vCPUs (AMD EPYC).", "a search for forms and paths with the learned potential PET-OMat-S 1.0, which only proposes structures (95 atoms): 797 s on 8 vCPUs (AMD EPYC).", "a stretch of the search for the lowest path, which is many r²SCAN relaxations and elastic bands, in our DFT code (95 atoms): 206 s on one H100.", "r²SCAN single points at the full cutoff, on the fine mesh with a search for lower electronic states, and on the coarse mesh, in our DFT code, 9 runs (95 to 96 atoms): 30 to 49 s each on one H100.", "single points in PBEsol, RPBE, optB86b-vdW, in our DFT code, 2 runs (95 to 96 atoms): 11 to 186 s each on one H100.", "a search for single sites' forms with the learned potential PET-OMat-S 1.0, which only proposes structures, 2 runs (95 to 96 atoms): 45 to 493 s each on 4 vCPUs (AMD EPYC, Intel Xeon).", "r²SCAN relaxations of one site, in our DFT code, 2 runs (95 to 96 atoms): 68 to 86 s each on 8 vCPUs (AMD EPYC, AMD EPYC 9755)."]}